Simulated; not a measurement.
{"formula": "Mg2HgTe3", "space_group": "Cc", "property": "point defect", "of": {"defect": "Li on Hg's site"}, "method": {"name": "HSE06 supercell at one k-point, with the atoms held where r²SCAN+rVV10 left them after a search in PBEsol, and corrected for its size", "program": "VASP 6.6.1, with our DFT code for the band gap and the permittivities, and pydefect 0.10.1 for the correction", "known_error": "Only two deep acceptors' levels were checked, which were 0.06 and 0.13 eV deeper than measured."}, "notes": ["Charges from +1 to −1 were calculated, in a supercell of 48 atoms whose images lie 12.1 Å apart. There, at one mean-value k-point, away from Γ, VASP relaxed nine defect structures with PBEsol, and then, with r²SCAN+rVV10, the best at each charge that the defect held. A relaxation stops, often at its first step in the second functional, once it is predicted to gain under 4 meV more in the first or 8 meV in the second, and that gain is counted. One that runs out of steps may have up to 50 meV left. The size correction (after Kumagai and Oba) uses a static permittivity of 10.3 to 11.1 by axis.", "Only the nearest neighbours are listed, so longer bonds may be left out.", "A shallow level's depth isn't the hybrid's own, since the model takes its mass and permittivity from the study in r²SCAN.", "The remaining notes are on the crystal's structure and ground state.", "The gap in r²SCAN+rVV10 is typically 20 to 30% too narrow, by our tests.", "With spin–orbit coupling a gap in r²SCAN+rVV10 is usually too narrow, so it needn't be nearer the real one than the gap without."], "caution": "Some of these results are doubtful; see the notes after them.", "values": {"host_band_gap_eV": 2.08, "stable_charges": [0, -1], "transition_levels": [{"charges": "0/-1", "above_valence_band_eV": 0.08, "below_conduction_band_eV": 2.0, "kind": "shallow acceptor"}]}, "structure": {"cell": {"a": 7.917, "b": 13.709, "c": 7.936, "beta": 109.59}, "sites": [["Mg", "4a", 0, 0.0827, 0], ["Mg", "4a", 0.0044, 0.2496, 0.5006], ["Hg", "4a", 0.0025, 0.4159, 0.9991], ["Te", "4a", 0.3739, 0.0854, 0.1207], ["Te", "4a", 0.3771, 0.253, 0.6286], ["Te", "4a", 0.3832, 0.4161, 0.128]], "relaxed_in": "r²SCAN+rVV10", "starting_structure": "a calculated one from the Alexandria database"}, "ground_state": {"method": "r²SCAN+rVV10", "program": "our DFT code", "energy_above_hull_meV_per_atom": 12, "magnetic_order": "none"}, "notes_on_the_results": {"notes": ["VASP then ran HSE06 on three of the defect's structures and on the perfect cell, with the atoms held. Those are the states that were stable in r²SCAN or might become so, and the hybrid hasn't tested any other charge. The valence-band top is the perfect cell's highest level, moved by r²SCAN's step from its k-point to the true top, and the gap of 2.1 eV is HSE06's by our DFT code. These values leave out spin–orbit coupling, which narrows the ground state's gap by 0.24 eV.", "As the Fermi level rises through the gap, the defect's charge goes from 0 to −1. (0/−1) is shallow: no deeper state of its hole was found, and a hydrogen-like model with a calculated band mass of 0.63 free-electron masses binds it by roughly 0.077 eV. No positive state was found to be stable in the gap (though +1 misses by only 0.02 eV).", "Counting from the valence-band top, the study from r²SCAN+rVV10's energies, in the same gap, has (0/−1) shallow, about 0.077 eV from the valence-band top by a hydrogen-like model.", "At a charge of −1, it has 4 Te at 2.74 Å, where Hg had 4 Te at 2.84 Å.", "In HSE06 some of the charge is in a band at a charge of 0, so that state is left out.", "These further numbers aren't settled. A state at a charge of 0 isn't counted, since some of the charge is in a band. If it is counted, then by HSE06's own states, at +1, 0 and −1, (0/−1) lies 0.21 eV above the valence-band top. The energy of so spread a hole depends on the cell. At its one k-point, the perfect crystal's highest filled level lies 0.04 eV below the valence-band top, and the hole gains up to 0.08 eV by exchange with itself."]}, "run_times": {"this_property": ["Our DFT code, r²SCAN single point, 2 runs (12 atoms): 13 s (3×3×3 k-mesh) and 30 s (96 k-points) on 4 vCPUs (AMD EPYC).", "Our DFT code, r²SCAN single point with band energies (12 atoms, 3×3×3 k-mesh, bands at 80 k-points): 18 s on 16 vCPUs (AMD EPYC).", "Our DFT code, r²SCAN single point with band energies, 4 runs (12 atoms): from 15 s (3×3×3 k-mesh, bands at 8 k-points) to 34 s (60 k-points, bands at 4 k-points) on 4 vCPUs (AMD EPYC), summing to 85 s.", "Our DFT code, HSE06 single point with band energies (12 atoms, 3×3×3 k-mesh, bands at 3 k-points): 2.5 min on 16 vCPUs (AMD EPYC).", "Our DFT code, r²SCAN DFPT Γ-point phonons, permittivity and Born charges with their ground state (12 atoms, 36 k-points, 6×6×6 k-mesh for the density and further k-points of its own for the field's response): 3.6 min on 16 vCPUs (AMD EPYC).", "pydefect, finite-size charge corrections, 10 runs: 2 to 3 s each on 4 vCPUs (AMD EPYC), summing to 27 s.", "Its runs, timed or not, include those on the perfect crystal, and the semilocal search for the defect's structures."]}}